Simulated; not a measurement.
{"formula": "MgPH", "space_group": "C2", "property": "effective masses", "method": {"name": "r²SCAN without spin–orbit coupling or phonons, as the bare bands' conductivity masses, averaged over each edge's carriers at 300 K", "program": "The DFT code and BoltzTraP2 26.3.1", "known_error": "In our tests against HSE06 with spin–orbit coupling, r²SCAN's mean masses were 8% off for the electrons of 12 semiconductors and 13% off for the holes of nine, which were mostly too light."}, "notes": ["A carrier's mass is the harmonic mean over directions.", "The distance to the next band is the least at one k-point, among the states within 0.1 eV of the edge.", "Values are capped at 50 mₑ. A heavier mass is only rough, and the interpolation's noise can make it far too light.", "Coordinates of k are in the reciprocal axes of the conventional cell.", "The remaining notes are on the crystal's structure and ground state.", "The gap in r²SCAN is typically 20 to 30% too narrow, by our tests."], "structure": {"cell": {"a": 7.023, "b": 4.036, "c": 7.796, "beta": 109.55}, "sites": [["Mg", "4c", 0.1098, 0, 0.3459], ["P", "2a", 0, 0.8889, 0], ["P", "2b", 0, 0.4968, 0.5], ["H", "4c", 0.1507, 0.6473, 0.0122]], "relaxed_in": "r²SCAN", "starting_structure": "a calculated one from the Open Quantum Materials Database"}, "values": {"electron_mass_mₑ": 0.52, "electron_masses_by_direction_mₑ": {"at 11° from a": 0.39, "along b": 0.41, "at 11° from the normal to the ab plane": 1.2}, "electron_density_of_states_mass_mₑ": 1.2, "effective_density_of_conduction_states_at_300_K_per_cm3": 3.2e+19, "conduction_bottom_at": "zone-boundary point k = (0.5, 0.5, −0.5)", "distance_to_the_next_conduction_band_eV": 0.57, "hole_mass_mₑ": 0.84, "hole_masses_by_direction_mₑ": {"along b": 0.48, "along a": 0.68, "normal to the ab plane": "over 50"}, "hole_density_of_states_mass_mₑ": 2.5, "effective_density_of_valence_states_at_300_K_per_cm3": 9.7e+19, "valence_top_at": "zone-boundary point k = (0, 0, 0.5)", "distance_to_the_next_valence_band_eV": 0.01}, "ground_state": {"method": "r²SCAN", "program": "dft", "energy_above_hull_meV_per_atom": 27, "magnetic_order": "none"}, "notes_on_the_results": {"notes": ["Holes, whose edge lies at the zone-boundary point k = (0, 0, 0.5): 0.48 mₑ along b, 0.68 along a and 460 normal to the ab plane, with a harmonic mean of 0.84. Their density-of-states mass, with all bands and valleys, is 2.47 mₑ. At the edge's own wavevector, the next band lies 0.03 eV lower. Among the states within 0.1 eV of the edge, that vertical distance falls to about 0.01 eV."]}, "run_times": {"this_property": ["r²SCAN single point with band energies, 5 runs (6 atoms, 100 k-points): from 11 s (bands at 141 k-points) to 28 s (bands at 305 k-points) on 4 vCPUs (Intel Xeon), summing to 93 s.", "BoltzTraP2, band interpolation and Boltzmann transport (6 atoms, 4 bands, 672 irreducible k-points): 9 s on 4 vCPUs (AMD EPYC).", "Together these used 6.8 vCPU-minutes."]}}